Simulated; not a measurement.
{"formula": "SrAs", "space_group": "P-62m", "property": "surface energy and band edges", "of": {"face": "(1 0 -1 0)", "termination": "Sr, with 2 As at 0.15 Å, Sr at 0.30 Å and Sr2As2 at 2.54 Å beneath it as cut"}, "method": {"name": "r²SCAN+rVV10 on a slab, with HSE06 for the band edges that are marked so", "program": "dft", "known_error": "In our tests on ten faces, ionisation energies were on average 0.4 eV off in HSE06 and 0.8 in r²SCAN, and up to 1.1 and 1.7 too low (MgO), and seven faces' affinities 0.3 and 0.4 eV off on average, and up to 0.9 and 1.2; the surface energy is untested."}, "notes": ["The band edges given are the crystal's own.", "The surface stress is rough: in our test on one face of a metal, it went from 0.8 to 1.9 N/m with the mesh and the thickness.", "The cut breaks 15.6 Sr–As (3.13 to 3.23 Å) bonds per nm², for the two new faces together.", "The slab is bare and stoichiometric. A learned potential (PET-OMat) chose its cut and starting positions, from which r²SCAN+rVV10 relaxed it, with its middle held. A reconstruction may have been missed."], "caution": "Some of these results are doubtful; see the notes after them.", "values": {"surface_energy_J_per_m2": 1.03, "ionisation_energy_eV": 3.1, "electron_affinity_eV": 2.78, "ionisation_energy_hse06_eV": 3.33, "electron_affinity_hse06_eV": 2.67, "work_function_eV": 2.76, "gap_at_face_eV": 0.0, "tensile_surface_stress_averaged_over_directions_N_per_m": -0.4, "outer_atoms_move_out_from_slab_middle_A": {"Sr": -0.15}}, "structure": {"cell": {"a": 8.268, "c": 6.188}, "sites": [["Sr", "3f", 0.3116, 0, 0], ["Sr", "3g", 0.646, 0, 0.5], ["As", "2e", 0, 0, 0.298], ["As", "4h", "1/3", "2/3", 0.2076]], "relaxed_in": "r²SCAN+rVV10", "starting_structure": "a calculated one from the Materials Project", "slab": {"atoms": 36, "thickness_A": 21.5, "surface_cell": {"a": 6.19, "b": 8.27, "gamma": 90.0}}}, "ground_state": {"method": "r²SCAN+rVV10", "program": "dft", "energy_above_hull_meV_per_atom": 0, "magnetic_order": "none"}, "notes_on_the_results": {"notes": ["The face has states of its own at the Fermi level. Moments or a larger reconstruction could open a gap and lower the energy.", "HSE06 was run on a mesh that is coarse for a slab with no gap, so its band edges are less sure.", "The remaining notes are on the crystal's structure and ground state.", "In r²SCAN+rVV10, a gap as narrow as this crystal's is often half the real one, or less."]}, "run_times": {"this_property": ["The learned potential PET-OMat, first guess at the structure, which DFT may not use (12 atoms): 8 s on 4 vCPUs (Intel Xeon).", "The learned potential PET-OMat, screening and relaxations of candidate slabs, 3 runs (at most 128 atoms): from 40 s (1 face) to 4.6 min (12 faces) on 16 vCPUs, summing to 6.2 min.", "r²SCAN+rVV10 single point, 20 runs: from 17 s (36 atoms, 6 k-points, cell with vacuum) to 11 min (120 atoms, 24 k-points, cell with vacuum) on 16 vCPUs (AMD EPYC), summing to 44 min.", "r²SCAN+rVV10 single point, 3 runs: from 27 s (12 atoms, 90 k-points) to 37 s (12 atoms, 96 k-points) on 4 vCPUs (AMD EPYC), summing to 97 s.", "r²SCAN+rVV10 relaxation in a fixed cell, 10 runs (cell with vacuum): from 30 s (24 atoms, 12 k-points, 6 steps) to 5.9 min (72 atoms, 6 k-points, 12 steps) on 16 vCPUs (AMD EPYC), summing to 21 min.", "r²SCAN+rVV10 single point with band energies, 3 runs (cell with vacuum): from 95 s (36 atoms, 63 k-points, bands at 16 k-points) to 10 min (120 atoms, 6 k-points, bands at 14 k-points) on 16 vCPUs (AMD EPYC), summing to 13 min.", "r²SCAN+rVV10 single point with band energies (12 atoms, 80 k-points, bands at 1 k-point): 14 s on 4 vCPUs (AMD EPYC).", "HSE06 single point with band energies (12 atoms, 80 k-points, bands at 1 k-point): 35 s on 16 vCPUs (AMD EPYC).", "HSE06 single point, 4 runs (cell with vacuum): from 92 s (24 atoms, 12 k-points) to 9.0 min (72 atoms, 4 k-points) on 16 vCPUs (AMD EPYC), summing to 16 min.", "Together these used 27 vCPU-hours.", "These runs were for 4 cuts of its faces together."]}}